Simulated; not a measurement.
{"formula": "Ag4MnSb2S6", "space_group": "P2_1/c", "property": "effective masses", "method": {"name": "r²SCAN without spin–orbit coupling or phonons, as the bare bands' conductivity masses, averaged over each edge's carriers at 300 K", "program": "The DFT code and BoltzTraP2 26.3.1", "known_error": "We have no test on magnets, whose masses depend strongly on the functional."}, "notes": ["A carrier's mass is the harmonic mean over directions.", "The distance to the next band is the least at one k-point, among the states within 0.1 eV of the edge.", "The moments are held in their order, which a real crystal may have lost at 300 K. Another order, even of nearly the same energy, can halve or double a heavy mass.", "Coordinates of k are in the reciprocal axes of the conventional cell.", "The remaining notes are on the crystal's structure and ground state.", "r²SCAN can choose the wrong magnetic order, or give one to a crystal that really has none."], "caution": "The crystal's structure or ground state is in some doubt; see the notes after the results.", "structure": {"cell": {"a": 6.667, "b": 8.03, "c": 12.294, "beta": 120.91}, "sites": [["Ag", "4e", 0.2491, 0.2009, 0.3198], ["Ag", "4e", 0.2595, 0.5336, 0.022], ["Mn", "2a", 0, 0, 0], ["Sb", "4e", 0.3436, 0.6548, 0.3116], ["S", "4e", 0.101, 0.592, 0.7236], ["S", "4e", 0.2591, 0.2374, 0.6039], ["S", "4e", 0.3463, 0.6747, 0.514]], "relaxed_in": "r²SCAN", "starting_structure": "a measured one from the Crystallography Open Database"}, "values": {"electron_mass_mₑ": 0.61, "electron_masses_by_direction_mₑ": {"along c": 0.28, "along b": 1.1, "normal to the bc plane": 2.0}, "electron_density_of_states_mass_mₑ": 2.0, "effective_density_of_conduction_states_at_300_K_per_cm3": 6.8e+19, "conduction_bottom_at": "near k = (0.3, 0.24, 0.04)", "distance_to_the_next_conduction_band_of_its_spin_eV": 0.09, "hole_mass_mₑ": 2.3, "hole_masses_by_direction_mₑ": {"at 3° from the normal to the ab plane": 1.3, "along b": 3.1, "at 3° from a": 4.8}, "hole_density_of_states_mass_mₑ": 3.9, "effective_density_of_valence_states_at_300_K_per_cm3": 1.9e+20, "valence_top_at": "near k = (0.25, 0.4, −0.19)", "distance_to_the_next_valence_band_of_its_spin_eV": 0.07}, "ground_state": {"method": "r²SCAN", "program": "dft", "energy_above_hull_meV_per_atom": 17, "magnetic_order": "antiferromagnetic"}, "notes_on_the_results": {"notes": ["The valence band comes within 0.02 eV of its top at a point near k = (0.24, 0.4, −0.21) too.", "The remaining notes are on the crystal's structure and ground state.", "Without a U, the gap in r²SCAN of a compound with moments on an open d shell can be several times too narrow."]}, "run_times": {"this_property": ["r²SCAN single point with band energies, 9 runs (26 atoms, 72 k-points, spin-polarised): from 32 s (bands at 2 k-points) to 2.4 min (bands at 299 k-points) on 16 vCPUs (AMD EPYC), summing to 16 min.", "BoltzTraP2, band interpolation and Boltzmann transport (26 atoms, 12 bands, 762 irreducible k-points): 43 s on 4 vCPUs (AMD EPYC).", "Together these used 4.2 vCPU-hours."]}}